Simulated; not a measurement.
{"step": "cyclo[CH(O)CHCHCHCHCH]* → CHCHCHCHCHCHO*", "face": "Rh(111)", "about": "Part of a network of reactions for the thermal atomic layer deposition of Rh on itself. The slab was cut from the crystal at rev-vdW-DF2's lattice (a = 3.811 Å), and is 6.6 Å thick, with its lowest 50% of atoms held. In rev-vdW-DF2's tests of this slab with Cl, CO and an adatom, a finer k-mesh than the energies' moved an energy of adsorption by up to 0.01 eV (0.6%), a wider cell (where the site was the same) by 0.04 eV (2.1%), and more held layers by 0.06 eV (3.0%), where the percentages are of those energies' mean size. The clean slab has no moment in rev-vdW-DF2, but r²SCAN+rVV10 has a magnetic state that is 3 meV an atom lower, which isn't used.", "method": "Plane-wave PAW DFT in our DFT code. rev-vdW-DF2 made the structures and vibrations, from starts that learned potentials proposed, and r²SCAN+rVV10, optB88-vdW and RPBE are single points on those structures. optB88-vdW is close kin to rev-vdW-DF2, so their agreement shows little, and RPBE has no dispersion, so it binds large fragments too weakly. A star marks what is adsorbed. Each fragment is alone in its cell on a clean face, where a film that grows is crowded and rough. Energies are electronic, with no zero-point energy unless they say so. The slab is Rh64, with its lowest 32 atoms held, in a cell of 1.01 nm² by 22.5 Å, with a dipole correction. Its k-mesh is 2×2 shifted for structures and 3×3 shifted for energies, which are extrapolated from a Gaussian smearing of 0.2 eV. Each energy had a search for lower electronic states. rev-vdW-DF2's also tested for a magnet, and the other methods have spin only where it found one. Wavenumbers are with the slab held still, so by the reduced mass the stretch of a bond to one of its atoms is too low, by up to about half where that atom is much the lighter. Reactants and products are each at their lowest found, and apart, from runs that aren't among those timed here. Atoms count as bonded within 1.22 times the sum of their covalent radii plus 0.1 Å, and hollows of different stacking aren't told apart.", "search": "The learned potential PET-MAD began 18 scans and 40 guesses with the bonds half made, and refined the lowest, which it also tried at 24 other places. Another learned potential climbed from 32 copies of the lowest tops. DFT tried 4 of the lowest paths, and a lower one may exist. Moves between sites and conformers are taken to be faster than the step. One calculator jumped between all these structures, which is the likely cause of any warning on its trajectory's energy.", "known_errors": ["Against 15 barriers of small molecules on Ru, Rh, Ir and NiAl, derived from measurements (three are those of functionals that match molecular beams, one of them RPBE), the mean absolute error was 0.41 eV (46% of the mean size) in rev-vdW-DF2, 0.50 (55%) in r²SCAN+rVV10, 0.35 (39%) in optB88-vdW and 0.16 (18%) in RPBE. On average rev-vdW-DF2 put the 7 from the gas 0.56 eV (77%) too low, the 5 splittings on the surface 0.29 eV (31%) too low and the 3 recombinations 0.28 eV (22%) too high. In rev-vdW-DF2, 29 differences between them of over 0.2 eV (0.87 on average) were 58% off, and 86% had the right sign. So rev-vdW-DF2 missed our pass mark (0.2 eV and 25%, with differences under 50% off and 85% right in sign). RPBE met it. Trends between faces are barely tested. No measured case had a halogen, a precursor or a large ligand, or was on Mo or a silicide.", "A random 162 steps were searched again on PET-MAD alone, about three times as hard and from another seed. In rev-vdW-DF2 its top was over 0.1 eV lower (about 14% of a typical barrier) in 24, and that much higher in 11. Only 10 of the lower ones were converged saddles that lead to the products, and those were at most 0.5 eV lower.", "As a test of the program alone, VASP made r²SCAN+rVV10 single points on the same structures for 1099 steps of smaller fragments without spin. Its barriers differed from our DFT code's by a mean 0.004 eV (0.6% of their mean size), and by at most 0.03."], "outcome": "The top is a saddle that was converged on DFT's forces, with a negative curvature along its mode. DFT relaxations from its two sides gave the structures before and after it. Those could stop at 0.05 eV/Å, so either may be a shelf and no true minimum.", "top_above_the_reactants_eV": {"rev-vdW-DF2": 0.89, "r²SCAN+rVV10": 0.92, "optB88-vdW": 0.91, "RPBE": 0.94, "range": "0.05 eV, 5% of their mean size (0.03 eV without RPBE)"}, "reaction_energy_eV": {"rev-vdW-DF2": -0.06, "r²SCAN+rVV10": -0.19, "optB88-vdW": 0.01, "RPBE": 0.05, "range": "0.24 eV, of values near zero (0.20 eV without RPBE)", "signs": "differ, but only by RPBE's"}, "rates": {"about": "By transition-state theory, at kT/h over the highest in free energy of the top and the two sides, with no tunnelling, diffusion or count of equivalent paths. Where two fragments meet, a constant is per site, and is to be multiplied by both coverages. The adsorbate's atoms vibrate harmonically on a rigid slab, with imaginary modes and those under 50 cm⁻¹ raised to that, which understates the entropy of what is loosely bound.", "°C": [200, 300, 400], "forward": {"rev-vdW-DF2_zero_point_change_to_the_top_eV": -0.1, "rev-vdW-DF2_prefactor_over_the_top_at_300_°C_per_s": "1.2e+13", "log10_rate_constant_per_s": {"rev-vdW-DF2": [4.6, 6.2, 7.3], "r²SCAN+rVV10": [4.2, 5.9, 7.0], "optB88-vdW": [4.3, 5.9, 7.1], "RPBE": [4.1, 5.7, 6.9], "range": [0.5, 0.5, 0.4], "range_without_RPBE": [0.4, 0.3, 0.3]}}, "backward": {"rev-vdW-DF2_zero_point_change_to_the_top_eV": -0.02, "rev-vdW-DF2_prefactor_over_the_top_at_300_°C_per_s": "6.3e+12", "log10_rate_constant_per_s": {"rev-vdW-DF2": [2.9, 4.7, 5.9], "r²SCAN+rVV10": [1.1, 3.2, 4.6], "optB88-vdW": [3.3, 5.0, 6.2], "RPBE": [3.5, 5.1, 6.3], "range": [2.4, 1.9, 1.7], "range_without_RPBE": [2.2, 1.8, 1.6]}}}, "in_rev-vdW-DF2": {"apart": {"cyclo[CH(O)CHCHCHCHCH]*": "O to 1 Rh; C to 1 Rh (×5)", "CHCHCHCHCHCHO*": "C to 3 Rh; C to 1 Rh (×5); O to 2 Rh"}, "along_the_path": {"before": {"eV_against_the_top_on_the_structures_mesh": -0.87, "parting_C2–C4_Å": 1.52, "bonded": "O to 1 Rh; C to 1 Rh (×5)"}, "top": {"eV_against_the_top_on_the_structures_mesh": 0.0, "parting_C2–C4_Å": 1.98, "bonded": "O to 1 Rh; C to 1 Rh (×5)"}, "after": {"eV_against_the_top_on_the_structures_mesh": -0.73, "parting_C2–C4_Å": 2.71, "bonded": "O to 1 Rh; C to 1 Rh (×5); C to 3 Rh"}}, "at_the_top": {"bonds_to_the_slab_Å": {"O1–Rh(s)": [2.06], "C4–Rh(s)": [2.02], "C6–Rh(s)": [2.17], "C8–Rh(s)": [2.19], "C10–Rh(s)": [2.2], "C12–Rh(s)": [2.12]}, "own_bonds_Å": {"O1–C2": 1.32, "C4–C6": 1.45, "C6–C8": 1.46, "C8–C10": 1.43, "C2–C12": 1.5, "C10–C12": 1.47}, "bader_charge_e": -0.58, "bader_charges_e": {"O1": -1.01, "C2": 0.66, "C4": -0.21, "C6": -0.07, "C8": -0.07, "C10": -0.08, "C12": -0.08}, "work_function_eV": {"clean": 5.43, "with_it": 4.54}, "d_band_centre_of_the_bonded_atoms_when_clean_eV": -1.77, "largest_move_of_a_slab_atom_Å": 0.15, "wavenumbers_cm-1": "421i 97 119 136 296 338 345 383 389 447 492 512 531 571 753 769 791 838 863 873 930 935 967 1009 1070 1133 1172 1191 1246 1288 1327 1367 1398 2836 2927 2936 2993 3027 3046", "structure_Å": "O1 0.00 0.00 2.06; C2 -1.13 0.61 2.37; H3 -1.46 0.35 3.40; C4 -2.81 -0.26 1.79; H5 -2.73 -1.26 2.26; C6 -3.97 0.53 2.13; H7 -4.75 0.09 2.77; C8 -3.84 1.99 2.19; H9 -4.70 2.53 2.60; C10 -2.59 2.69 2.17; H11 -2.61 3.73 2.51; C12 -1.26 2.08 2.07; H13 -0.47 2.65 2.58; Rh(s) 0.64 0.20 0.11; Rh(s) -2.02 0.17 -0.02; Rh(s) -4.73 0.21 0.12; Rh(s) -3.42 2.60 0.14; Rh(s) -0.71 2.54 0.08"}}, "run_times": ["a search for a fragment's poses with the learned potential PET-MAD (77 atoms): 698 s on 16 vCPUs (AMD EPYC).", "a search for a step's saddles with the learned potential PET-MAD (77 atoms): 1,271 s on 16 vCPUs (Intel Xeon).", "rev-vdW-DF2 search for a saddle and its ends in our DFT code, with the learned potential PET-MAD choosing the steps, 2 runs (77 atoms): 499 to 2,040 s each on 16 vCPUs (AMD EPYC, Intel Xeon).", "rev-vdW-DF2 relaxation of a slab in our DFT code (64 atoms): 27 s on 16 vCPUs (AMD EPYC).", "rev-vdW-DF2 single point on a slab in our DFT code, with a search for lower electronic states, 3 runs (64 to 77 atoms): 21 to 346 s each on 16 vCPUs (AMD EPYC, Intel Xeon).", "r²SCAN+rVV10 single point on a slab in our DFT code, with a search for lower electronic states, 2 runs (64 to 77 atoms): 103 to 199 s each on 16 vCPUs (AMD EPYC, Intel Xeon).", "optB88-vdW single point on a slab in our DFT code, with a search for lower electronic states, 2 runs (64 to 77 atoms): 43 to 61 s each on 16 vCPUs (AMD EPYC).", "RPBE single point on a slab in our DFT code, with a search for lower electronic states, 2 runs (64 to 77 atoms): 26 to 82 s each on 16 vCPUs (AMD EPYC, Intel Xeon).", "searches for saddles and their ends with a learned potential, and not DFT (77 atoms): 6 s on one shared H100.", "rev-vdW-DF2 force constants of an adsorbate by finite differences in our DFT code, 3 runs (77 atoms): 279 to 729 s each on 16 vCPUs (AMD EPYC, Intel Xeon)."]}